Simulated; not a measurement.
{"formula": "La4YAg", "space_group": "P4/mmm", "property": "relaxed structure and formation energy", "method": {"name": "r²SCAN", "program": "dft", "known_error": "On alloys and other crystals with few anions or none in our tests, it missed measured formation enthalpies by 0.05 eV per atom and volumes by 1.5% on average. Its competing phases and elements may have used any of our builds. Put on one zero, their energies agreed within 0.13 meV per atom in nine of ten, but about one magnetic run in fifty ended in another state."}, "notes": ["A learned potential took the relaxation's first steps, and DFT finished it. No distortion of lower symmetry was looked for, except any that an order of spins or orbitals brings, so the crystal may be unstable against one.", "The hull is built from a list of measured and predicted phases of these elements, in the same method. Most of those were relaxed by a learned potential and then loosely by DFT, which in a few left the potential's cell as it was.", "In our tests the cohesive energies of 22 transition metals missed by 0.4 eV per atom on average, and a compound carries its elements' errors in proportion.", "The states at the Fermi level are averaged over about 0.1 eV.", "A label such as La1 counts that element's sites, in the structure's order.", "The formation energy is relative to double hcp La, hcp Y (ferromagnetic in r²SCAN, unlike the real metal; the moments lower that metal by about 40 meV per Y atom) and fcc Ag.", "Our list of phases has no other structure of this formula, so none was compared.", "r²SCAN can give a metal moments that are too large, or that the real one lacks, and can choose the wrong order."], "structure": {"cell": {"a": 3.795, "c": 14.283}, "sites": [["La", "2g", 0, 0, 0.3658], ["La", "2h", 0.5, 0.5, 0.1811], ["Y", "1a", 0, 0, 0], ["Ag", "1d", 0.5, 0.5, 0.5]], "relaxed_in": "r²SCAN", "before_relaxation": {"source": "a calculated one from the Alexandria database", "space_group": "P4/mmm", "cell": {"a": 3.773, "c": 13.933}, "sites": [["La", "2g", 0, 0, 0.361], ["La", "2h", 0.5, 0.5, 0.1782], ["Y", "1a", 0, 0, 0], ["Ag", "1d", 0.5, 0.5, 0.5]]}}, "values": {"formation_energy_eV_per_atom": -0.081, "energy_above_hull_meV_per_atom": 27, "cohesive_energy_eV_per_atom": 3.87, "band_gap_eV": 0.0, "states_at_fermi_level_per_eV_per_atom": 0.98, "unenhanced_sommerfeld_coefficient_mJ_per_K2_per_mol_of_atoms": 2.31, "density_g_per_cm3": 6.07, "volume_Å3_per_atom": 34.28, "magnetic_order": "ferrimagnetic", "kind_of_order_is_decided_in_this_method": true, "net_moment_μB_per_formula_unit": 0.43, "dimensions_of_bonding": 3, "is_polar": false, "nearest_neighbours_Å": {"La–Ag": 3.3, "La–Y": 3.73}, "neighbours": {"La1": "4 Ag at 3.30 Å and 9 La (4 at 3.76, 4 at 3.79 and 1 at 3.83 Å)", "La2": "4 Y at 3.73 Å and 8 La (4 at 3.76 and 4 at 3.79 Å) [cuboctahedron]", "Y": "8 La at 3.73 Å and 4 Y at 3.79 Å [cuboctahedron]", "Ag": "8 La at 3.30 Å and 4 Ag at 3.79 Å"}, "lowest_mixture_of_other_formulas": [{"formula": "La", "share_of_atoms": 0.667}, {"formula": "YAg", "space_group": "Pm-3m", "share_of_atoms": 0.333, "formation_energy_eV_per_atom": -0.323, "structure_is_from": "the Materials Project"}], "energy_above_that_mixture_meV_per_atom": 27}, "run_times": {"relaxation_and_ground_state": ["The learned potential PET-MAD, first guess at the structure, which DFT may not use (6 atoms): 10 s on 4 vCPUs (AMD EPYC).", "r²SCAN single point, 14 runs: from 15 s (6 atoms, 243 k-points, spin-polarised, light settings) to 1.9 min (12 atoms, 100 k-points, spin-polarised, light settings) on 4 vCPUs (AMD EPYC), summing to 11 min.", "r²SCAN single point, 4 runs (12 atoms, 128 k-points, spin-polarised, light settings): 29 to 47 s each on 16 vCPUs (AMD EPYC), summing to 2.6 min.", "r²SCAN relaxation (6 atoms, 196 k-points, spin-polarised, 5 steps): 14 s on 16 vCPUs (AMD EPYC).", "r²SCAN single point with band energies (6 atoms, 486 k-points, bands at 123 k-points, spin-polarised): 22 s on 16 vCPUs (AMD EPYC).", "Together these used 96 vCPU-minutes."]}}